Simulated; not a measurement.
{"material": "amorphous Ga₂O₃ on monolayer MoSe₂", "family": "amorphous insulators on monolayer channels", "design": {"channel": "MoSe2", "host": "Ga", "guest": null, "share": 0.3, "nitrogen": 0}, "what": "one periodic stack of amorphous Ga₂O₃ and monolayer MoSe₂, with two interfaces", "formula": "Ga58Mo12H8O91Se24", "method": "A stack is periodic, with one perfect trigonal prismatic sheet of 12 formula units between the two faces of a film of the insulator. The film was melted and quenched alone by the learned potential PET-MAD, with every mass set to 25 u, and four hydrogens on each face, which extra anions balance (two H₂O in an oxide). Restraints kept it within 21 Å, the anions apart, and each hydrogen on an anion near its face. That potential, with D3's dispersion, laid the sheet on the film and set the stack's height. Then r²SCAN+rVV10 relaxed its atoms for up to about eight steps at Γ, and r²SCAN at one other k-point lined up the sheet and the film's middle by the potentials at their atoms. The insulator's edges are medians over 6 cells of the glass alone, which PET-MAD quenched and r²SCAN relaxed. They are from PBE0 with 1/ε∞ of exact exchange, in one snapshot of PET-MAD's zero-point and 300 K vibrations. The sheet is cut from the 2H crystal, as r²SCAN+rVV10 relaxes that. Its edges are the free sheet's in HSE06, each moved as spin–orbit coupling moves r²SCAN's. The code is our DFT code, but for the crystal, the spin–orbit shifts and the glass's ε∞, which are VASP's.", "check_against_measurements": {"summary": "This method failed its check, against 20 barriers for holes by photoemission on MoS₂ and WS₂ of one or more layers. A change of insulator was 1.31 eV off (root mean square), where 0.5 was allowed and predicting no change gives 1.28. The values were 1.0 eV off, and the worst, one each of TiO₂ and ZnO, 2.5 eV. Three changes of channel on silica were 0.95 eV off, against 0.57. Six conduction edges by internal photoemission were from 0.4 eV too low to 1.4 eV too high. These figures are from before hydrogen was tethered to the anions in the melt. The channel's gap, which the barrier for electrons subtracts, is unchecked, as are the density, the permittivity and the bonds.", "properties": {}}, "caveats": ["The barriers rest on the dipoles of the film's faces, which the potential and the assumed amount of hydrogen set, and the standard errors leave that out. The potential feels no long-range field, and nothing keeps a film unpolarised. So a stack's barriers are for the film's middle, between faces whose own can differ by 2 eV. An insulator that is grown on a sheet may meet it quite differently, and its screening of the sheet's gap isn't included.", "A stack has a gap if r²SCAN gives it over 0.3 eV at its one k-point. The others are averaged in, and the mean is unsound if they are the majority.", "By our own rule, a cell is partly crystallised if its cations' strongest Bragg peak is over half a perfect crystal's. Glassy ones have 0.15 to 0.4 of it, and some lie between.", "The hybrid's gaps of these glasses can miss those of real films by about 2 eV either way. Silica's is 9.9 eV against a measured 8.9 (Afanas'ev and Stesmans, 2000).", "The quick quench leaves defects in some films, such as molecules of water, or silicon with under four anions."], "this_stack": {"electron_barrier_ev": -0.042, "hole_barrier_ev": 2.929, "r2scan_gap_at_one_k_point_ev": 1.662}, "mean_of_all_stacks": {"electron_barrier_ev": -0.38, "hole_barrier_ev": 3.267, "percent_with_a_gap": 100.0}, "partly_crystallised": false, "strongest_bragg_peak_of_the_cations": 0.195, "closest_pair_across_without_hydrogen": {"atoms": "Se–O", "angstrom": 2.74}, "hydrogens_on_no_anion": 0, "oxygens_with_two_or_more_hydrogens": 1, "quench_ps": 15.3, "structure_from_learned_potential": {"lattice_angstrom": [[11.46, 0.0, 0.0], [-5.73, 9.924, 0.0], [0.0, 0.0, 25.294]], "sites_fractional": [["Mo", 0.166, 0.6844, 0.06], ["Se", 0.8295, 0.3489, 0.994], ["Se", 0.8309, 0.3476, 0.1257], ["Mo", 0.3313, 0.0157, 0.0614], ["Se", 0.9986, 0.6822, 0.9968], ["Se", 0.998, 0.6812, 0.1265], ["Mo", 0.1634, 0.1815, 0.0616], ["Se", 0.8303, 0.8477, 0.9965], ["Se", 0.8302, 0.8488, 0.1272], ["Mo", 0.3303, 0.5152, 0.0604], ["Se", 0.9974, 0.1796, 0.9947], ["Se", 0.9966, 0.1834, 0.1261], ["Mo", 0.498, 0.8489, 0.0606], ["Se", 0.1646, 0.5158, 0.9939], ["Se", 0.1604, 0.5153, 0.1221], ["Mo", 0.4966, 0.3476, 0.0618], ["Se", 0.164, 0.015, 0.9962], ["Se", 0.1646, 0.0156, 0.1272], ["Mo", 0.6634, 0.6815, 0.0618], ["Se", 0.3298, 0.3472, 0.9962], ["Se", 0.3299, 0.3494, 0.1268], ["Mo", 0.8308, 0.0154, 0.061], ["Se", 0.4982, 0.6815, 0.9953], ["Se", 0.4957, 0.6815, 0.1266], ["Mo", 0.6641, 0.1815, 0.0602], ["Se", 0.3326, 0.8512, 0.9949], ["Se", 0.3321, 0.8489, 0.1262], ["Mo", 0.8311, 0.5146, 0.0609], ["Se", 0.4968, 0.1822, 0.9957], ["Se", 0.4985, 0.1816, 0.1266], ["Mo", 0.9979, 0.8487, 0.0618], ["Se", 0.6637, 0.5149, 0.9966], ["Se", 0.6644, 0.5148, 0.1271], ["Mo", 0.9956, 0.3471, 0.0589], ["Se", 0.6652, 0.0152, 0.9948], ["Se", 0.6641, 0.0157, 0.1254], ["O", 0.4746, 0.5205, 0.2755], ["Ga", 0.9073, 0.2957, 0.5681], ["O", 0.878, 0.6363, 0.4377], ["Ga", 0.2112, 0.0734, 0.4188], ["O", 0.5434, 0.7808, 0.4201], ["O", 0.1623, 0.8257, 0.7545], ["O", 0.5323, 0.9563, 0.6101], ["O", 0.2923, 0.5722, 0.3485], ["O", 0.1954, 0.3361, 0.3035], ["O", 0.5172, 0.8318, 0.5312], ["Ga", 0.0669, 0.636, 0.749], ["Ga", 0.6725, 0.3143, 0.5901], ["O", 0.0159, 0.342, 0.3763], ["Ga", 0.329, 0.6174, 0.7059], ["Ga", 0.4626, 0.0361, 0.3954], ["O", 0.7845, 0.8637, 0.4648], ["Ga", 0.6434, 0.4241, 0.6893], ["Ga", 0.1741, 0.2672, 0.692], ["Ga", 0.6177, 0.5578, 0.543], ["O", 0.941, 0.0545, 0.2751], ["O", 0.0534, 0.0955, 0.5086], ["Ga", 0.6501, 0.1871, 0.7368], ["O", 0.0526, 0.9431, 0.6007], ["O", 0.1458, 0.8925, 0.4437], ["Ga", 0.1841, 0.7116, 0.2946], ["O", 0.3026, 0.1253, 0.5793], ["Ga", 0.2062, 0.3774, 0.3756], ["O", 0.6798, 0.3602, 0.7492], ["Ga", 0.7857, 0.7268, 0.4255], ["O", 0.1149, 0.2828, 0.7575], ["Ga", 0.8517, 0.6498, 0.8358], ["O", 0.6629, 0.79, 0.7603], ["O", 0.6609, 0.0474, 0.7056], ["Ga", 0.2066, 0.4499, 0.7989], ["O", 0.1274, 0.7049, 0.3609], ["O", 0.8048, 0.6278, 0.5392], ["Ga", 0.8382, 0.9025, 0.7808], ["Ga", 0.9168, 0.2807, 0.439], ["O", 0.8092, 0.0965, 0.4466], ["O", 0.292, 0.9585, 0.6585], ["Ga", 0.1845, 0.2746, 0.4907], ["O", 0.5466, 0.3806, 0.5594], ["Ga", 0.2373, 0.8125, 0.4787], ["O", 0.2903, 0.1963, 0.6973], ["O", 0.2906, 0.8787, 0.5468], ["O", 0.3789, 0.3775, 0.3739], ["O", 0.8599, 0.6717, 0.9066], ["Ga", 0.1802, 0.8873, 0.5982], ["Ga", 0.8764, 0.6465, 0.6099], ["Ga", 0.7111, 0.9299, 0.4122], ["O", 0.0534, 0.1492, 0.6421], ["O", 0.7741, 0.2354, 0.6233], ["O", 0.0858, 0.9478, 0.2947], ["Ga", 0.4659, 0.7674, 0.6024], ["Ga", 0.405, 0.3445, 0.3038], ["O", 0.3286, 0.0668, 0.3686], ["O", 0.8119, 0.2455, 0.7749], ["O", 0.5735, 0.657, 0.5877], ["O", 0.4202, 0.9657, 0.4611], ["O", 0.8052, 0.2344, 0.2883], ["O", 0.9464, 0.575, 0.8044], ["Ga", 0.4326, 0.2264, 0.5231], ["O", 0.4539, 0.0958, 0.7501], ["Ga", 0.5136, 0.4684, 0.4211], ["O", 0.8642, 0.0422, 0.8197], ["Ga", 0.6631, 0.7116, 0.6526], ["Ga", 0.0276, 0.7581, 0.3966], ["O", 0.6268, 0.9537, 0.25], ["O", 0.6484, 0.6079, 0.3791], ["O", 0.8306, 0.1019, 0.5599], ["O", 0.1229, 0.1462, 0.3814], ["Ga", 0.4724, 0.9319, 0.2758], ["O", 0.3485, 0.7123, 0.2613], ["O", 0.8327, 0.4016, 0.547], ["O", 0.2086, 0.477, 0.2215], ["O", 0.4013, 0.8101, 0.7385], ["O", 0.6248, 0.1841, 0.3782], ["O", 0.2848, 0.6654, 0.6358], ["O", 0.7652, 0.9243, 0.6482], ["Ga", 0.7098, 0.3623, 0.4067], ["O", 0.9226, 0.8331, 0.3763], ["Ga", 0.2436, 0.4592, 0.596], ["O", 0.7521, 0.4781, 0.6318], ["O", 0.552, 0.2519, 0.6543], ["Ga", 0.1337, 0.1256, 0.5804], ["Ga", 0.8908, 0.5415, 0.4981], ["O", 0.2174, 0.0752, 0.8063], ["Ga", 0.6519, 0.5771, 0.3049], ["O", 0.3867, 0.5598, 0.7655], ["Ga", 0.3529, 0.1875, 0.7655], ["O", 0.5983, 0.5548, 0.6977], ["Ga", 0.3216, 0.532, 0.2796], ["Ga", 0.1139, 0.1445, 0.3062], ["Ga", 0.8703, 0.0287, 0.504], ["O", 0.2766, 0.4418, 0.6658], ["O", 0.2843, 0.1826, 0.2734], ["O", 0.4954, 0.1086, 0.2789], ["O", 0.3022, 0.6904, 0.4508], ["O", 0.7841, 0.7239, 0.2747], ["Ga", 0.7803, 0.06, 0.286], ["O", 0.2341, 0.3124, 0.5607], ["Ga", 0.6076, 0.3894, 0.8212], ["O", 0.6756, 0.5765, 0.8133], ["O", 0.5355, 0.5764, 0.4804], ["Ga", 0.5513, 0.576, 0.7659], ["O", 0.0813, 0.6266, 0.4902], ["O", 0.4381, 0.892, 0.3499], ["Ga", 0.6496, 0.2582, 0.3068], ["O", 0.0535, 0.7029, 0.5916], ["O", 0.7311, 0.3758, 0.8607], ["Ga", 0.5805, 0.8708, 0.7247], ["O", 0.236, 0.4209, 0.4469], ["O", 0.067, 0.4311, 0.5997], ["O", 0.3072, 0.5743, 0.5372], ["Ga", 0.9394, 0.9496, 0.6561], ["Ga", 0.7158, 0.0531, 0.6289], ["O", 0.0245, 0.3332, 0.5], ["Ga", 0.9487, 0.208, 0.794], ["O", 0.4611, 0.3615, 0.7817], ["O", 0.8413, 0.7525, 0.6529], ["O", 0.3055, 0.2047, 0.4714], ["Ga", 0.4591, 0.689, 0.4873], ["Ga", 0.3731, 0.1446, 0.6471], ["Ga", 0.3355, 0.9207, 0.7257], ["Ga", 0.938, 0.3938, 0.3237], ["O", 0.0539, 0.5309, 0.2749], ["Ga", 0.4831, 0.9799, 0.5386], ["O", 0.173, 0.5586, 0.7509], ["Ga", 0.3841, 0.7312, 0.3844], ["Ga", 0.088, 0.9305, 0.7746], ["O", 0.5857, 0.371, 0.4468], ["O", 0.9959, 0.5926, 0.6842], ["O", 0.5842, 0.384, 0.2999], ["O", 0.2783, 0.8823, 0.2639], ["Ga", 0.3061, 0.0414, 0.2952], ["O", 0.5154, 0.7349, 0.6717], ["Ga", 0.0957, 0.5898, 0.6304], ["O", 0.9781, 0.9644, 0.7282], ["O", 0.0209, 0.3682, 0.8352], ["O", 0.8006, 0.4257, 0.3413], ["O", 0.284, 0.4309, 0.8601], ["O", 0.9309, 0.8246, 0.8124], ["O", 0.478, 0.3626, 0.8839], ["Ga", 0.1659, 0.5229, 0.4877], ["O", 0.8522, 0.3942, 0.4463], ["Ga", 0.8715, 0.3907, 0.822], ["Ga", 0.8778, 0.879, 0.3118], ["O", 0.5511, 0.1637, 0.5396], ["O", 0.7617, 0.9442, 0.3441], ["H", 0.0778, 0.9341, 0.2568], ["H", 0.3393, 0.7127, 0.223], ["H", 0.1729, 0.3819, 0.2161], ["H", 0.0991, 0.4972, 0.2489], ["H", 0.5273, 0.418, 0.9137], ["H", 0.9045, 0.768, 0.9111], ["H", 0.2109, 0.3858, 0.8849], ["H", 0.4089, 0.3873, 0.873]]}, "structure_after_r2scan": {"lattice_angstrom": [[11.46, 0.0, 0.0], [-5.73, 9.924, 0.0], [0.0, 0.0, 25.294]], "sites_fractional": [["Mo", 0.1913, 0.7581, 0.0698], ["Se", 0.8567, 0.4222, 0.0046], ["Se", 0.8571, 0.4209, 0.1368], ["Mo", 0.3576, 0.0884, 0.0712], ["Se", 0.0232, 0.7557, 0.0057], ["Se", 0.0244, 0.755, 0.137], ["Mo", 0.1897, 0.2541, 0.0709], ["Se", 0.8558, 0.9192, 0.0053], ["Se", 0.8554, 0.9207, 0.137], ["Mo", 0.3567, 0.588, 0.0704], ["Se", 0.0233, 0.2544, 0.0048], ["Se", 0.0212, 0.2531, 0.1355], ["Mo", 0.5246, 0.9214, 0.0705], ["Se", 0.19, 0.5889, 0.0044], ["Se", 0.1906, 0.5933, 0.1341], ["Mo", 0.5231, 0.42, 0.0712], ["Se", 0.1899, 0.0872, 0.0055], ["Se", 0.1898, 0.0876, 0.1369], ["Mo", 0.6893, 0.7533, 0.0715], ["Se", 0.3565, 0.4205, 0.0051], ["Se", 0.3573, 0.4212, 0.136], ["Mo", 0.8559, 0.0867, 0.0704], ["Se", 0.5242, 0.7541, 0.005], ["Se", 0.5224, 0.7537, 0.1366], ["Mo", 0.6909, 0.2549, 0.0707], ["Se", 0.3589, 0.9237, 0.0046], ["Se", 0.359, 0.9219, 0.1362], ["Mo", 0.8569, 0.5876, 0.0712], ["Se", 0.5238, 0.254, 0.0053], ["Se", 0.5243, 0.2544, 0.1371], ["Mo", 0.0228, 0.9212, 0.0715], ["Se", 0.6891, 0.5864, 0.006], ["Se", 0.6896, 0.5865, 0.1372], ["Mo", 0.023, 0.4218, 0.0705], ["Se", 0.6904, 0.0882, 0.0046], ["Se", 0.6906, 0.0882, 0.1362], ["O", 0.4659, 0.5052, 0.2737], ["Ga", 0.9019, 0.2788, 0.5652], ["O", 0.8711, 0.6195, 0.435], ["Ga", 0.2045, 0.0567, 0.4168], ["O", 0.5352, 0.7629, 0.4179], ["O", 0.1567, 0.8064, 0.7512], ["O", 0.5273, 0.9411, 0.6073], ["O", 0.2855, 0.5541, 0.3461], ["O", 0.1887, 0.318, 0.3013], ["O", 0.5089, 0.8136, 0.5288], ["Ga", 0.0619, 0.6167, 0.7468], ["Ga", 0.6667, 0.2975, 0.5871], ["O", 0.0084, 0.324, 0.3736], ["Ga", 0.3255, 0.601, 0.7037], ["Ga", 0.455, 0.0178, 0.3928], ["O", 0.7758, 0.8448, 0.4628], ["Ga", 0.6387, 0.4068, 0.6864], ["Ga", 0.1716, 0.2512, 0.6897], ["Ga", 0.6117, 0.5412, 0.5403], ["O", 0.9329, 0.0382, 0.2741], ["O", 0.0479, 0.079, 0.5057], ["Ga", 0.646, 0.1709, 0.7347], ["O", 0.0462, 0.9255, 0.5971], ["O", 0.1393, 0.8759, 0.4419], ["Ga", 0.1711, 0.6935, 0.2914], ["O", 0.2975, 0.1093, 0.5769], ["Ga", 0.1989, 0.3588, 0.3733], ["O", 0.6707, 0.3418, 0.7464], ["Ga", 0.778, 0.7091, 0.423], ["O", 0.1131, 0.2666, 0.7552], ["Ga", 0.852, 0.6359, 0.8346], ["O", 0.6588, 0.7718, 0.7569], ["O", 0.6558, 0.0308, 0.7026], ["Ga", 0.2043, 0.4341, 0.7968], ["O", 0.1218, 0.6909, 0.3585], ["O", 0.799, 0.6108, 0.5361], ["Ga", 0.8343, 0.884, 0.7776], ["Ga", 0.9095, 0.2628, 0.4364], ["O", 0.8026, 0.0787, 0.4444], ["O", 0.2854, 0.9413, 0.656], ["Ga", 0.1789, 0.2582, 0.488], ["O", 0.5408, 0.364, 0.5563], ["Ga", 0.2309, 0.7953, 0.4763], ["O", 0.2901, 0.1836, 0.6953], ["O", 0.2844, 0.8617, 0.5444], ["O", 0.372, 0.3599, 0.3716], ["O", 0.8575, 0.6394, 0.9056], ["Ga", 0.1743, 0.8703, 0.5958], ["Ga", 0.8703, 0.6297, 0.6068], ["Ga", 0.7023, 0.9119, 0.4104], ["O", 0.0505, 0.1321, 0.6401], ["O", 0.7689, 0.2188, 0.62], ["O", 0.0774, 0.9305, 0.2923], ["Ga", 0.4605, 0.7525, 0.6004], ["Ga", 0.3978, 0.3287, 0.301], ["O", 0.3202, 0.0478, 0.3666], ["O", 0.8097, 0.2315, 0.7706], ["O", 0.5693, 0.641, 0.5849], ["O", 0.4139, 0.9473, 0.4585], ["O", 0.7964, 0.2162, 0.2869], ["O", 0.9418, 0.5573, 0.8021], ["Ga", 0.4269, 0.2097, 0.5207], ["O", 0.4493, 0.0782, 0.747], ["Ga", 0.5065, 0.4517, 0.4186], ["O", 0.8564, 0.0255, 0.8139], ["Ga", 0.6575, 0.694, 0.6501], ["Ga", 0.0209, 0.7424, 0.3947], ["O", 0.618, 0.9346, 0.2483], ["O", 0.6411, 0.5913, 0.3767], ["O", 0.8259, 0.0846, 0.5573], ["O", 0.1169, 0.1301, 0.3791], ["Ga", 0.4624, 0.9127, 0.2729], ["O", 0.3355, 0.6927, 0.258], ["O", 0.8267, 0.3843, 0.5438], ["O", 0.1867, 0.4501, 0.2214], ["O", 0.3974, 0.7932, 0.7358], ["O", 0.6152, 0.1677, 0.3757], ["O", 0.2795, 0.6489, 0.6332], ["O", 0.7609, 0.9084, 0.6453], ["Ga", 0.702, 0.345, 0.4044], ["O", 0.9167, 0.8188, 0.375], ["Ga", 0.2381, 0.4426, 0.5934], ["O", 0.7462, 0.4617, 0.6285], ["O", 0.5473, 0.2347, 0.6506], ["Ga", 0.1285, 0.1089, 0.5778], ["Ga", 0.8841, 0.5243, 0.4952], ["O", 0.2145, 0.0567, 0.8033], ["Ga", 0.6432, 0.5604, 0.3022], ["O", 0.3837, 0.5415, 0.7624], ["Ga", 0.3515, 0.172, 0.7636], ["O", 0.5932, 0.5373, 0.6951], ["Ga", 0.311, 0.5142, 0.2766], ["Ga", 0.1068, 0.1266, 0.3036], ["Ga", 0.8643, 0.0102, 0.5014], ["O", 0.2719, 0.4255, 0.663], ["O", 0.2776, 0.1657, 0.2719], ["O", 0.4878, 0.0907, 0.277], ["O", 0.2941, 0.6725, 0.448], ["O", 0.7788, 0.7073, 0.2736], ["Ga", 0.7713, 0.0419, 0.2843], ["O", 0.2267, 0.2951, 0.558], ["Ga", 0.6032, 0.3765, 0.8217], ["O", 0.6766, 0.5629, 0.8099], ["O", 0.5278, 0.5587, 0.478], ["Ga", 0.5498, 0.5611, 0.7636], ["O", 0.0744, 0.6102, 0.4882], ["O", 0.4326, 0.8747, 0.3474], ["Ga", 0.6417, 0.2418, 0.304], ["O", 0.0478, 0.686, 0.5903], ["O", 0.7233, 0.3512, 0.8577], ["Ga", 0.5768, 0.8549, 0.7224], ["O", 0.229, 0.4037, 0.4442], ["O", 0.0616, 0.4149, 0.5964], ["O", 0.3001, 0.5556, 0.5341], ["Ga", 0.9345, 0.9322, 0.6533], ["Ga", 0.7107, 0.0368, 0.6264], ["O", 0.0177, 0.3167, 0.4971], ["Ga", 0.9453, 0.1927, 0.7903], ["O", 0.4549, 0.3441, 0.7833], ["O", 0.8359, 0.7355, 0.65], ["O", 0.2999, 0.188, 0.469], ["Ga", 0.451, 0.6709, 0.4849], ["Ga", 0.3684, 0.1277, 0.6447], ["Ga", 0.3304, 0.903, 0.7232], ["Ga", 0.9291, 0.3764, 0.3218], ["O", 0.0422, 0.5136, 0.2731], ["Ga", 0.4767, 0.963, 0.5359], ["O", 0.1701, 0.5417, 0.7486], ["Ga", 0.3763, 0.7132, 0.3817], ["Ga", 0.0841, 0.9124, 0.772], ["O", 0.5798, 0.3559, 0.4446], ["O", 0.9878, 0.5685, 0.6826], ["O", 0.5766, 0.3678, 0.2975], ["O", 0.269, 0.8649, 0.2627], ["Ga", 0.2994, 0.0249, 0.2931], ["O", 0.5111, 0.7193, 0.6689], ["Ga", 0.0896, 0.5718, 0.6285], ["O", 0.974, 0.9444, 0.7251], ["O", 0.0169, 0.3514, 0.8318], ["O", 0.7923, 0.4086, 0.3392], ["O", 0.2836, 0.4236, 0.8585], ["O", 0.9286, 0.8101, 0.8112], ["O", 0.4901, 0.3774, 0.8861], ["Ga", 0.1584, 0.5059, 0.4851], ["O", 0.8457, 0.377, 0.4433], ["Ga", 0.8667, 0.3732, 0.8195], ["Ga", 0.8707, 0.863, 0.3102], ["O", 0.5455, 0.1469, 0.5363], ["O", 0.7519, 0.9251, 0.3422], ["H", 0.0684, 0.9142, 0.2544], ["H", 0.3222, 0.6914, 0.2198], ["H", 0.1476, 0.3535, 0.2214], ["H", 0.0875, 0.4785, 0.2469], ["H", 0.5456, 0.4469, 0.9111], ["H", 0.8945, 0.7325, 0.9153], ["H", 0.2138, 0.3837, 0.8848], ["H", 0.4155, 0.3933, 0.8747]]}, "definitions": "The barrier for holes is the channel's valence edge less the insulator's, and that for electrons is the insulator's conduction edge less the channel's. By our own rule, the glass's valence edge passes over one filled level for every 20 anions, which in oxides usually puts it 0.2 to 0.7 eV under the highest, and with nitrogen can put it further. Its conduction edge passes over up to as many empty levels that are spread over fewer than ten atoms.", "run_times": ["r²SCAN and HSE06 on the channel in our DFT code, 2 runs (3 to 12 atoms): 10 to 58 s each on 16 vCPUs (AMD EPYC).", "melt, quench and vibrations of the glass with PET-MAD, 6 runs (125 atoms): 2,142 to 2,286 s each on 4 vCPUs (AMD EPYC).", "r²SCAN relaxation of the glass in our DFT code, 6 runs (125 atoms): 135 to 645 s each on 16 vCPUs (AMD EPYC, Intel Xeon).", "levels of the glass in our DFT code, once with HSE06 and twice with dielectric-dependent PBE0, 6 runs (125 atoms): 434 to 827 s each on 16 vCPUs (AMD EPYC).", "melt and quench of the film with PET-MAD, 16 runs (157 atoms): 2,646 to 3,785 s each on 4 vCPUs (AMD EPYC).", "relaxation of the sheet on the film with PET-MAD and D3, 16 runs (193 atoms): 427 to 853 s each on 4 vCPUs (AMD EPYC, Intel Xeon).", "r²SCAN+rVV10 relaxation of the stack in our DFT code, 15 runs (193 atoms): 81 to 171 s each on 16 vCPUs (AMD EPYC, Intel Xeon).", "r²SCAN+rVV10 relaxation of the stack in our DFT code, with no result as it stopped with an error, 2 runs: 254 to 719 s each on 16 vCPUs (AMD EPYC, Intel Xeon)."]}